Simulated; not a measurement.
{"formula": "KCuScF6", "space_group": "C2", "property": "relaxed structure and formation energy", "method": {"name": "r²SCAN+U (U = 3 eV on Cu)", "program": "dft", "known_error": "On oxides, oxysalts and halides of mono- and divalent Cu in our tests, each left out of the fit of its elements' energies, it missed measured formation enthalpies by 0.02 eV per atom on average. Its competing phases and elements may have used any of our builds. Put on one zero, their energies agreed within 0.13 meV per atom in nine of ten, but about one magnetic run in fifty ended in another state."}, "notes": ["A learned potential took the relaxation's first steps, and DFT finished it. No distortion of lower symmetry was looked for, except any that an order of spins or orbitals brings, so the crystal may be unstable against one.", "The hull is built from a list of measured and predicted phases of these elements, in the same method. Most of those were relaxed by a learned potential and then loosely by DFT, which in a few left the potential's cell as it was.", "The energies of the metals with a U, and of O₂, F₂ and Cl₂, each have a shift that is fitted to measured formation enthalpies.", "A label such as F1 counts that element's sites, in the structure's order.", "The formation energy is relative to bcc K, Cu's fitted energy, hcp Sc (ferromagnetic in r²SCAN, unlike the real metal; the moments lower that metal by about 40 meV per Sc atom) and F₂'s fitted energy.", "Our list of phases has no other structure of this formula, so none was compared.", "In our tests on five chlorides and bromides, the gap in r²SCAN with a U was up to 1.5 eV too narrow. We have tested no fluoride, whose gap may be several eV too narrow.", "r²SCAN+U can choose the wrong magnetic order, or give one to a crystal that really has none."], "caution": "Some of these results are doubtful; see the notes after them.", "values": {"formation_energy_eV_per_atom": -3.201, "energy_above_hull_meV_per_atom": 48, "band_gap_eV": 3.06, "gap_is_direct": false, "least_direct_gap_eV": 3.11, "density_g_per_cm3": 3.02, "volume_Å3_per_atom": 16.0, "magnetic_order": "ferromagnetic", "kind_of_order_is_decided_in_this_method": false, "net_moment_μB_per_formula_unit": 1.0, "dimensions_of_bonding": 3, "is_polar": true, "nearest_neighbours_Å": {"Cu–F": 1.93, "Sc–F": 1.96, "K–F": 2.65}, "neighbours": {"K": "6 F (2 at 2.65, 2 at 2.68 and 2 at 2.69 Å) [KF₆ octahedron, angles 82 to 105°]", "Cu": "6 F (2 at 1.93, 2 at 1.94 and 2 at 2.27 Å) [CuF₆ octahedron, uneven bonds, angles 77 to 96°]", "Sc": "6 F (2 at 1.96, 2 at 2.05 and 2 at 2.07 Å) [ScF₆ octahedron, angles 75 to 102°]", "F1": "1 Cu at 1.93 Å, 1 Sc at 2.07 Å (Cu–F–Sc 102°) and 1 K at 2.68 Å", "F2": "1 Sc at 1.96 Å, 1 Cu at 2.27 Å (Sc–F–Cu 96°) and 1 K at 2.65 Å", "F3": "1 Cu at 1.94 Å, 1 Sc at 2.05 Å (Cu–F–Sc 104°) and 1 K at 2.69 Å"}, "shortest_distances_of_other_pairs_Å": {"Cu–Sc": 3.1}, "lowest_mixture_of_other_formulas": [{"formula": "KSc2F7", "space_group": "Cmmm", "share_of_atoms": 0.556, "formation_energy_eV_per_atom": -4.077, "structure_is_from": "the Materials Project"}, {"formula": "KCuF3", "space_group": "I4/mcm", "share_of_atoms": 0.278, "formation_energy_eV_per_atom": -2.417, "structure_is_from": "the Materials Project"}, {"formula": "CuF2", "space_group": "P2_1/c", "share_of_atoms": 0.167, "formation_energy_eV_per_atom": -1.878, "structure_is_from": "the Materials Project"}], "energy_above_that_mixture_meV_per_atom": 48}, "structure": {"cell": {"a": 5.568, "b": 9.152, "c": 5.655, "beta": 92.13}, "sites": [["K", "2a", 0, 0, 0], ["Cu", "2b", 0, 0.3238, 0.5], ["Sc", "2b", 0, 0.6621, 0.5], ["F", "4c", 0.1259, 0.4831, 0.6902], ["F", "4c", 0.17, 0.7965, 0.7189], ["F", "4c", 0.1859, 0.1781, 0.6763]], "relaxed_in": "r²SCAN+U (U = 3 eV on Cu)", "before_relaxation": {"source": "a calculated one from the Alexandria database", "space_group": "C2", "cell": {"a": 5.705, "b": 9.274, "c": 5.667, "beta": 92.36}, "sites": [["K", "2a", 0, 0, 0], ["Cu", "2b", 0, 0.3227, 0.5], ["Sc", "2b", 0, 0.6621, 0.5], ["F", "4c", 0.1234, 0.4812, 0.6915], ["F", "4c", 0.1609, 0.7924, 0.7269], ["F", "4c", 0.186, 0.1769, 0.6728]]}}, "notes_on_the_results": {"notes": ["The lowest orders that were compared lie within 1 meV per magnetic atom of each other, so in this method the crystal would order only below about 10 K, if at all, unless other pairs of spins couple more strongly.", "Through its 6 F, Cu shares edges with 3 Sc. Through its 6 F, Sc shares edges with 3 Cu. That count leaves out K.", "The magnetic order is undecided, since the lowest states are too close to rank with confidence.", "Occupations of the d shells' natural orbitals, out of 1 for each spin, with U = 3 eV on Cu: Cu, majority 1.00 × 2, 0.99 × 3 and minority 1.00 × 3, 0.99, 0.20.", "The electrons with a U may settle in several states, and this is the lowest that a search found in this cell.", "The band gap is indirect, from the zone-boundary point k = (0, 0, 0.5) to the zone-boundary point k = (0, 1, 0.5). Both edges of the gap belong to the minority spin. The least direct gap within one spin lies at the zone-boundary point k = (0, 1, 0.5). Here k is in the reciprocal axes of the conventional cell."]}, "run_times": {"relaxation_and_ground_state": ["The learned potential PET-MAD, first guess at the structure, which DFT may not use (9 atoms): 9 s on 4 vCPUs (AMD EPYC).", "r²SCAN+U single point, 13 runs: from 10 s (9 atoms, 45 k-points, light settings) to 51 s (18 atoms, 24 k-points, spin-polarised, light settings) on 4 vCPUs (Intel Xeon), summing to 5.1 min.", "r²SCAN+U single point, 3 runs (spin-polarised): from 17 s (18 atoms, 32 k-points, light settings) to 43 s (18 atoms, 128 k-points) on 16 vCPUs (Intel Xeon), summing to 80 s.", "r²SCAN+U search for the lowest filling of the orbitals, 2 runs (9 atoms, 3×3×3 k-mesh, spin-polarised, light settings): 21 to 36 s each on 4 vCPUs (Intel Xeon).", "r²SCAN+U relaxation (9 atoms, 60 k-points, spin-polarised, 7 steps): 17 s on 16 vCPUs (Intel Xeon).", "r²SCAN+U single point with band energies, 2 runs (9 atoms, 256 k-points, spin-polarised): 15 s (bands at 11 k-points) and 24 s (bands at 132 k-points) on 16 vCPUs (Intel Xeon).", "Together these used 61 vCPU-minutes."]}}